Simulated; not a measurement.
{"formula": "FeCo2Pt9", "space_group": "P4/mmm", "property": "relaxed structure and formation energy", "method": {"name": "r²SCAN", "program": "our DFT code", "known_error": "On magnetic metals in our tests, it missed measured formation enthalpies by 0.08 eV per atom and volumes by 2% on average. Its competing phases and elements may have used any of our builds. Put on one zero, their energies agreed within 0.13 meV per atom in nine of ten, but about one magnetic run in fifty ended in another state."}, "notes": ["A learned potential took the relaxation's first steps, and DFT finished it. No distortion of lower symmetry was looked for, except any that an order of spins or orbitals brings, so the crystal may be unstable against one.", "The values with spin–orbit coupling rest on a further run, with no atom moved and the spins started along c. All the others leave it out. In our tests on six compounds, our DFT code and VASP differed by 0.01 eV per atom on average in the coupling's effect on the formation energy.", "The hull is built from a list of measured and predicted phases of these elements, in the same method. Most of those were relaxed by a learned potential and then loosely by DFT, which in a few left the potential's cell as it was.", "In our tests the cohesive energies of 22 transition metals missed by 0.4 eV per atom on average, and a compound carries its elements' errors in proportion.", "The states at the Fermi level are averaged over about 0.1 eV.", "A label such as Pt1 counts that element's sites, in the structure's order.", "The formation energy is relative to ferromagnetic bcc Fe, ferromagnetic fcc Co (lower in r²SCAN than its usual form) and fcc Pt.", "Our list of phases has no other structure of this formula, so none was compared.", "r²SCAN puts the magnetic metals Cr, Fe and Co too low in energy beside many of their compounds, so one that has been made can seem unstable, most of all where that element is among its competing phases. In our tests, the formation energies of CoSb, Co₂P, Zr₂Co, HfCo₂, FeGe, FeSi and Cr₃Si lay about 0.1 to 0.2 eV per atom above measured ones, but those of Pt's alloys with Cr or Fe (CrPt₃, FePt, FePt₃ and Fe₃Pt) lay about as far below.", "r²SCAN can give a metal moments that are too large, or that the real one lacks, and can choose the wrong order."], "structure": {"cell": {"a": 3.877, "c": 11.628}, "sites": [["Fe", "1a", 0, 0, 0], ["Co", "2g", 0, 0, 0.3349], ["Pt", "1c", 0.5, 0.5, 0], ["Pt", "2e", 0, 0.5, 0.5], ["Pt", "2h", 0.5, 0.5, 0.3333], ["Pt", "4i", 0, 0.5, 0.1663]], "relaxed_in": "r²SCAN", "before_relaxation": {"source": "a calculated one from the Alexandria database", "space_group": "P4/mmm", "cell": {"a": 3.899, "c": 11.69}, "sites": [["Fe", "1a", 0, 0, 0], ["Co", "2g", 0, 0, 0.3361], ["Pt", "1c", 0.5, 0.5, 0], ["Pt", "2e", 0, 0.5, 0.5], ["Pt", "2h", 0.5, 0.5, 0.3335], ["Pt", "4i", 0, 0.5, 0.1672]]}}, "values": {"formation_energy_eV_per_atom": -0.187, "energy_above_hull_meV_per_atom": 2, "cohesive_energy_eV_per_atom": 5.62, "band_gap_eV": 0.0, "states_at_fermi_level_per_eV_per_atom": 0.72, "unenhanced_sommerfeld_coefficient_mJ_per_K2_per_mol_of_atoms": 1.7, "density_g_per_cm3": 18.33, "volume_Å3_per_atom": 14.57, "magnetic_order": "ferromagnetic", "kind_of_order_is_decided_in_this_method": true, "net_moment_μB_per_formula_unit": 10.94, "formation_energy_with_spin_orbit_eV_per_atom": -0.171, "band_gap_with_spin_orbit_eV": 0.0, "states_at_fermi_level_with_spin_orbit_per_eV_per_atom": 0.74, "dimensions_of_bonding": 3, "is_polar": false, "nearest_neighbours_Å": {"Co–Pt": 2.73, "Fe–Pt": 2.74, "Pt–Pt": 2.74}, "neighbours": {"Fe": "12 Pt at 2.74 Å [cuboctahedron]", "Co": "12 Pt (4 at 2.73, 4 at 2.74 and 4 at 2.76 Å) [cuboctahedron]", "Pt1": "8 Pt at 2.74 Å and 4 Fe at 2.74 Å [cuboctahedron]", "Pt2": "4 Co at 2.73 Å and 8 Pt at 2.74 Å [cuboctahedron]", "Pt3": "8 Pt at 2.74 Å and 4 Co at 2.74 Å [cuboctahedron]", "Pt4": "2 Fe at 2.74 Å, 8 Pt at 2.74 Å and 2 Co at 2.76 Å [cuboctahedron]"}, "shortest_distances_of_other_pairs_Å": {"Co–Co": 3.84, "Fe–Fe": 3.88, "Fe–Co": 3.89}, "lowest_mixture_of_other_formulas": [{"formula": "CoPt2", "space_group": "I4/mmm", "share_of_atoms": 0.5, "formation_energy_eV_per_atom": -0.152, "structure_is_from": "Alexandria"}, {"formula": "FePt5", "space_group": "Cmmm", "share_of_atoms": 0.5, "formation_energy_eV_per_atom": -0.225, "structure_is_from": "OQMD"}], "energy_above_that_mixture_meV_per_atom": 2}, "run_times": {"relaxation_and_ground_state": ["The learned potential PET-OMat, first guess at the structure, which DFT may not use (12 atoms): 8 s on 4 vCPUs (Intel Xeon).", "Our DFT code, r²SCAN single point, 5 runs (12 atoms): from 16 s (50 k-points, spin-polarised) to 44 s (256 k-points, spin-polarised, light settings) on 4 vCPUs (Intel Xeon), summing to 2.7 min.", "Our DFT code, r²SCAN single point, 14 runs (spin-polarised): from 17 s (24 atoms, 128 k-points, light settings) to 71 s (48 atoms, 64 k-points, light settings) on 16 vCPUs, summing to 6.6 min.", "Our DFT code, r²SCAN relaxation, 5 runs (spin-polarised): from 16 s (12 atoms, 256 k-points, 5 steps) to 83 s (24 atoms, 300 k-points, 4 steps) on 16 vCPUs, summing to 3.2 min.", "Our DFT code, r²SCAN single point with band energies (12 atoms, 600 k-points, bands at 126 k-points, spin-polarised): 25 s on 16 vCPUs (AMD EPYC).", "Our DFT code, r²SCAN single point with density of states (12 atoms, 128 k-points, 1,024-point k-mesh for the density of states, spin-polarised): 18 s on 16 vCPUs (Intel Xeon).", "Our DFT code, r²SCAN+SOC single point with density of states (12 atoms, 128 k-points, 1,024-point k-mesh for the density of states): 53 s on 16 vCPUs (Intel Xeon).", "Together these used 3.2 vCPU-hours."]}}